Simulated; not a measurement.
{"formula": "SrC2O4·H2O", "space_group": "P-1", "property": "Seebeck coefficient against doping and temperature", "of": {"carriers": "holes"}, "method": {"name": "Boltzmann equation at a constant relaxation time, on HSE06's bands with spin–orbit coupling, as our own script fitted them to its levels and r²SCAN's", "program": "The DFT code and BoltzTraP2 26.3.1", "known_error": "In our only tests with gaps over 1 eV in r²SCAN, on three oxides and TiCoSb, whose gaps reach 2.2 eV, it fell short of all 14 measured coefficients, typically by a third."}, "notes": ["BoltzTraP2 interpolated the bands from 281 k-points that symmetry leaves distinct, and misses further points near the edges by about 2 meV.", "Each mass is that of one parabolic band with as many holes and the same conductivity or Seebeck coefficient.", "The values without an axis are for grains of all orientations side by side. In so low a symmetry the axes are the conductivity's principal ones, which are found anew at each doping and temperature.", "While one sign of carrier conducts, the coefficient depends on how the relaxation time changes with energy, and not on its length. The second set of values has scattering in proportion to the density of states, which in doped crystals missed measurements by more, nearly always falling short, and sometimes had the wrong sign.", "Doping only moves the Fermi level in the static crystal's bands, which is crude at 10²¹ per cm³. Phonon drag and polarons are left out, and whether the crystal can be so doped or so heated isn't calculated.", "The remaining notes are on the crystal's structure and ground state.", "The gap in r²SCAN is typically 20 to 30% too narrow, by our tests."], "caution": "Some of these results are doubtful; see the notes after them.", "structure": {"cell": {"a": 6.501, "b": 6.518, "c": 6.522, "alpha": 77.93, "beta": 70.53, "gamma": 71.35}, "sites": [["Sr", "2i", 0.192, 0.1885, 0.4804], ["H", "2i", 0.283, 0.3131, 0.9918], ["H", "2i", 0.3262, 0.513, 0.0543], ["C", "2i", 0.0647, 0.0637, 0.0331], ["C", "2i", 0.3954, 0.6032, 0.5032], ["O", "2i", 0.0716, 0.0261, 0.2275], ["O", "2i", 0.1515, 0.1946, 0.8856], ["O", "2i", 0.2151, 0.572, 0.502], ["O", "2i", 0.3538, 0.357, 0.0824], ["O", "2i", 0.425, 0.7826, 0.5094]], "relaxed_in": "r²SCAN", "starting_structure": "a calculated one from the Materials Cloud three-dimensional crystals database, as copied in the data set Massive Atomic Diversity"}, "values": {"net_doping_per_cm3": [1e+18, 1e+19, 1e+20, 1e+21], "seebeck_coefficient_microvolt_per_K": {"300 K": [771, 573, 375, 179], "600 K": [822, 624, 426, 227], "900 K": [847, 649, 450, 251]}, "seebeck_coefficient_with_scattering_by_density_of_states_microvolt_per_K": {"300 K": [731, 533, 337, 158], "600 K": [824, 625, 427, 234], "900 K": [860, 661, 463, 266]}, "seebeck_coefficient_by_axis_microvolt_per_K": {"best conducting": {"300 K": [766, 568, 370, 171], "600 K": [812, 613, 415, 222], "900 K": [862, 664, 465, 267]}, "second": {"300 K": [779, 581, 383, 189], "600 K": [838, 640, 441, 236], "900 K": [832, 633, 435, 233]}, "third": {"300 K": [767, 569, 371, 178], "600 K": [812, 614, 415, 215], "900 K": [842, 643, 445, 246]}}, "conductivity_over_relaxation_time_1e18_per_ohm_m_s": {"300 K": [0.0046, 0.046, 0.46, 4.2], "600 K": [0.0033, 0.033, 0.33, 3.1], "900 K": [0.0027, 0.027, 0.27, 2.5]}, "conductivity_over_relaxation_time_by_axis_1e18_per_ohm_m_s": {"best conducting": {"300 K": [0.007, 0.07, 0.69, 6.3], "600 K": [0.0046, 0.046, 0.46, 4.3], "900 K": [0.0038, 0.038, 0.38, 3.7]}, "second": {"300 K": [0.0051, 0.051, 0.5, 4.7], "600 K": [0.0041, 0.041, 0.41, 3.9], "900 K": [0.0033, 0.033, 0.32, 3.0]}, "third": {"300 K": [0.0019, 0.019, 0.18, 1.7], "600 K": [0.0013, 0.013, 0.13, 1.2], "900 K": [0.00098, 0.0098, 0.098, 0.92]}}, "fermi_level_below_the_valence_band_top_eV": {"300 K": [-0.17, -0.11, -0.05, 0.01], "600 K": [-0.4, -0.28, -0.16, -0.04], "900 K": [-0.64, -0.46, -0.28, -0.1]}, "conductivity_mass_in_electron_masses": {"300 K": [6.1, 6.1, 6.1, 6.7], "600 K": [8.5, 8.5, 8.5, 9.0], "900 K": [11, 11, 11, 11]}, "seebeck_mass_in_electron_masses": {"300 K": [8.6, 8.6, 8.5, 8.0], "600 K": [6.4, 6.4, 6.4, 6.0], "900 K": [5.2, 5.2, 5.1, 4.9]}, "highest_power_factor_over_relaxation_time_1e10_W_per_m_K2_s": {"300 K": 14, "600 K": 16, "900 K": 16}, "doping_at_that_power_factor_per_cm3": {"300 K": 9e+20, "600 K": 1e+21, "900 K": 1e+21}, "seebeck_coefficient_at_that_power_factor_microvolt_per_K": {"300 K": 185, "600 K": 227, "900 K": 251}, "gap_of_these_bands_eV": 5.33}, "ground_state": {"method": "r²SCAN", "program": "dft", "energy_above_hull_meV_per_atom": 56, "magnetic_order": "none"}, "notes_on_the_results": {"notes": ["The holes are so heavy that they may hop rather than move in bands, which the calculation assumes.", "The bands are r²SCAN's, corrected by a fit to HSE06's own levels at 44 k-points. Near the edges the fit misses a point that is left out of it by about 4 meV, on average.", "The bands have a gap of 5.33 eV, against a gap of 4.01 eV in r²SCAN with spin–orbit coupling.", "Within 0.3 eV of their top, the valence bands have maxima at the zone-boundary point k = (0.5, 0, 0.5) (one valley), at a point near k = (0.3, −0.3, 0) (2 valleys, 0.01 eV lower), at the zone-boundary point k = (0, 0.5, 0.5) (one valley, 0.03 eV lower), at the zone-boundary point k = (0.5, 0, 0) (one valley, 0.07 eV lower) and further off at other points. Here k is in the reciprocal axes of the conventional cell. Valleys with a barrier of under 15 meV between them count as one.", "The highest power factor is sought among the dopings of 10¹⁷ to 10²¹ per cm³ that give the coefficient the carriers' own sign, and leave the Fermi level within 0.5 eV of the gap. At 600 and 900 K it is still rising at one of those limits."]}, "run_times": {"this_property": ["r²SCAN+SOC single point with band energies, 5 runs (20 atoms, 36 k-points): from 12 s (bands at 14 k-points) to 31 s (bands at 88 k-points) on 16 vCPUs, summing to 1.9 min.", "Gaussian-process model of a hybrid's correction to the bands, 3 runs: 1 to 3 s each on 4 vCPUs (Intel Xeon), summing to 5 s.", "HSE06+SOC single point with band energies, 2 runs (20 atoms, 3×3×3 k-mesh, light settings): 62 s (bands at 18 k-points) and 94 s (bands at 12 k-points) on 16 vCPUs.", "BoltzTraP2, band interpolation and Boltzmann transport (20 atoms, 9 bands, 281 irreducible k-points): 4 s on 4 vCPUs (AMD EPYC).", "BoltzTraP2, band interpolation and search for valleys (20 atoms, 9 bands, 281 irreducible k-points): 3 s on 4 vCPUs (AMD EPYC).", "Together these used 74 vCPU-minutes."]}}